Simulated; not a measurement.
{"formula": "Rb6PtSn", "space_group": "Amm2", "property": "vacancy", "of": {"defect": "Sn vacancy", "charge": 0}, "method": {"name": "r²SCAN supercell, relaxed in a fixed cell", "program": "dft", "known_error": "In 25 pure metals the vacancy's energy was 0.3 eV from the measured one on average and up to 1.1 eV off; no alloy or metallic compound was checked, and of magnetic compounds only two oxides, whose O vacancies were 0.3 and 0.9 eV too high."}, "notes": ["It is in a ferromagnetic supercell of 48 atoms that repeats every 14.7 Å.", "In the compound the chemical potential of Sn is at most its element's, and wherever it is lower, the vacancy costs less by as much.", "The values leave out spin–orbit coupling."], "caution": "Some of these results are doubtful; see the notes after them.", "values": {"formation_energy_with_its_atom_put_in_its_element_eV": 1.85, "the_same_with_no_atom_moved_eV": 1.85, "element_as": "grey Sn (space group Fd-3m)", "change_of_net_moment_muB": null}, "structure": {"cell": {"a": 4.673, "b": 14.685, "c": 15.653}, "sites": [["Rb", "2a", 0, 0, 0], ["Rb", "2b", 0.5, 0, 0.2836], ["Rb", "4d", 0, 0.2065, 0.8252], ["Rb", "4e", 0.5, 0.1357, 0.5959], ["Pt", "2a", 0, 0, 0.7294], ["Sn", "2b", 0.5, 0, 0.8014]], "relaxed_in": "r²SCAN", "starting_structure": "a calculated one from the Alexandria database"}, "ground_state": {"method": "r²SCAN", "program": "dft", "energy_above_hull_meV_per_atom": 47, "magnetic_order": "ferromagnetic", "kind_of_order_is_decided_in_this_method": false}, "notes_on_the_results": {"notes": ["Another defect let the crystal relax to a form that is 6 meV per atom lower, so the crystal may be unstable, though in a metal so small a gain may come from the sampling of k-points.", "The energy with no atom moved is rough, since it adds the gain by relaxing as found on the relaxation's coarser k-points.", "Relaxing moves the nearest atoms: 2 Pt by 0.34 Å outwards.", "It changes the crystal's net moment by −2.75 μB. The supercell loses most of its net moment, so a lone defect's effect on the moment may be very different.", "The final run's finer k-points raised the vacancy's energy by 0.08 eV, which is included. The vacancy is set against the supercell relaxed without it, which lies 0.13 eV under the undistorted crystal. A learned potential (PET-OMat) gave DFT its first guess, and found no other low minimum by pushing the atoms around this vacancy. From the undistorted crystal, DFT reached the same energy.", "The remaining notes are on the crystal's structure and ground state.", "The magnetic order is undecided, since no order with opposed spins was tried. DFT often gives a metal weak moments that the real one lacks, so this one's may not be real."]}, "run_times": {"this_property": ["The learned potential PET-OMat, relaxations of a supercell with a vacancy (47 atoms, 1 defect position): 24 s on 16 vCPUs (Intel Xeon).", "r²SCAN relaxation in a fixed cell, 3 runs (9 k-points, spin-polarised): from 10 min (47 atoms, 8 steps) to 11 min (48 atoms, 6 steps) on 16 vCPUs (Intel Xeon), summing to 32 min.", "r²SCAN single point, 4 runs (spin-polarised): from 1.8 min (8 atoms, 288 k-points) to 20 min (47 atoms, 48 k-points) on 16 vCPUs, summing to 32 min.", "r²SCAN single point (8 atoms, 54 k-points, spin-polarised): 81 s on 4 vCPUs (Intel Xeon).", "Together these used 17 vCPU-hours.", "Its runs, timed or not, include those on the perfect crystal, but not any shared ones behind its element's energy."]}}